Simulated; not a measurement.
{"series": "Permittivity and gap: a (001) superlattice of rutile TiO₂ and another oxide, with 1 and 1 planes of cations in turn, stress-free", "what_changes": "that oxide", "about": "These values are gathered from the members' own records, and the series may have further members that aren't given here. A pair of members is compared in the methods that have both. The methods disagree on it if two put it in opposite orders, each by more than any stated margin, and it's otherwise too close to tell if one is within that margin. Signs are counted likewise. A percentage is null where the mean size is within the margin. Agreement between methods doesn't show that they're right.", "quantities": [{"quantity": "1000 over the static permittivity normal to the layers", "methods_and_checks": ["DFT in VASP at 0 K, in small ordered cells, from structures that the learned potential PET-MAD proposed. Each functional has its own relaxations. A ferroelectric cell's permittivity is that of one frozen domain. So a dopant or strain that makes it more polar can lower it here, and yet raise it at room temperature, by bringing the Curie point nearer. No such permittivity has a check against measurements. Of the checks against measurements that bear on such cells, r²SCAN+rVV10 passed 1 and missed 2, as the members' records say. None was of a superlattice. Undoped rutile TiO₂ is much too soft here. Its permittivity in r²SCAN+rVV10 is about 270 along a and 440 along c, against a measured 90 and 167 at room temperature, and 115 and 251 at 4 K (Samara and Peercy). So it probably turns polar too readily with strain or dopants. In PBEsol even the stress-free crystal distorts, by its vibration at (½, ½, ¼), which the real one doesn't."], "members": [{"member": "GeO₂", "r²SCAN+rVV10": 10.0, "PBEsol": 5.6, "LDA": 8.9}, {"member": "HfO₂", "note": "By formal charges, its ions' shifts give a polarisation in µC/cm² of 20.5 in r²SCAN+rVV10, 22.5 in PBEsol and 19.3 in the LDA. Its own record lists a doubt.", "r²SCAN+rVV10": 33.0, "PBEsol": 34.8, "LDA": 30.1}, {"member": "SiO₂", "note": "Its own record lists a doubt.", "r²SCAN+rVV10": 8.0, "PBEsol": 2.4, "LDA": 4.8}, {"member": "SnO₂", "note": "By formal charges, its ions' shifts give a polarisation in µC/cm² of 11 in r²SCAN+rVV10, 13.5 in PBEsol and 9.2 in the LDA. Its own record lists a doubt.", "r²SCAN+rVV10": 16.3, "PBEsol": 23.6, "LDA": 11.6}, {"member": "ZrO₂", "note": "By formal charges, its ions' shifts give a polarisation in µC/cm² of 22.5 in r²SCAN+rVV10, 23.5 in PBEsol and 21 in the LDA. Its own record lists a doubt.", "r²SCAN+rVV10": 22.4, "PBEsol": 23.5, "LDA": 22.0}], "agreement": {"margin": 0.5, "all methods": {"on_each_member's_sign": {"agree": 5, "disagree": 0}, "on_each_pair's_order": {"agree": 9, "disagree": 0, "too_close_to_tell": 1}}, "PBEsol against r²SCAN+rVV10": {"on_each_member's_sign": {"agree": 5, "disagree": 0}, "on_each_pair's_order": {"agree": 9, "disagree": 0, "too_close_to_tell": 1}, "mean_difference": 0.04, "mean_absolute_difference_as_percent_of_the_mean_size": 22.5, "mean_absolute_difference_in_changes_between_members_as_percent_of_their_mean_size": 51.3}, "LDA against r²SCAN+rVV10": {"on_each_member's_sign": {"agree": 5, "disagree": 0}, "on_each_pair's_order": {"agree": 10, "disagree": 0}, "mean_difference": -2.46, "mean_absolute_difference_as_percent_of_the_mean_size": 13.7, "mean_absolute_difference_in_changes_between_members_as_percent_of_their_mean_size": 17.1}}}, {"quantity": "1000 over the mean static permittivity", "methods_and_checks": ["DFT in VASP at 0 K, in small ordered cells, from structures that the learned potential PET-MAD proposed. Each functional has its own relaxations. A ferroelectric cell's permittivity is that of one frozen domain. So a dopant or strain that makes it more polar can lower it here, and yet raise it at room temperature, by bringing the Curie point nearer. No such permittivity has a check against measurements. Of the checks against measurements that bear on such cells, r²SCAN+rVV10 passed 1 and missed 2, as the members' records say. None was of a superlattice. Undoped rutile TiO₂ is much too soft here. Its permittivity in r²SCAN+rVV10 is about 270 along a and 440 along c, against a measured 90 and 167 at room temperature, and 115 and 251 at 4 K (Samara and Peercy). So it probably turns polar too readily with strain or dopants. In PBEsol even the stress-free crystal distorts, by its vibration at (½, ½, ¼), which the real one doesn't."], "members": [{"member": "GeO₂", "r²SCAN+rVV10": 19.1, "PBEsol": 12.3, "LDA": 17.7}, {"member": "HfO₂", "note": "By formal charges, its ions' shifts give a polarisation in µC/cm² of 20.5 in r²SCAN+rVV10, 22.5 in PBEsol and 19.3 in the LDA. Its own record lists a doubt.", "r²SCAN+rVV10": 29.2, "PBEsol": 28.7, "LDA": 27.7}, {"member": "SiO₂", "note": "Its own record lists a doubt.", "r²SCAN+rVV10": 16.9, "PBEsol": 6.4, "LDA": 11.7}, {"member": "SnO₂", "note": "By formal charges, its ions' shifts give a polarisation in µC/cm² of 11 in r²SCAN+rVV10, 13.5 in PBEsol and 9.2 in the LDA. Its own record lists a doubt.", "r²SCAN+rVV10": 28.7, "PBEsol": 34.3, "LDA": 23.0}, {"member": "ZrO₂", "note": "By formal charges, its ions' shifts give a polarisation in µC/cm² of 22.5 in r²SCAN+rVV10, 23.5 in PBEsol and 21 in the LDA. Its own record lists a doubt.", "r²SCAN+rVV10": 23.3, "PBEsol": 23.6, "LDA": 23.3}], "agreement": {"margin": 0.4, "all methods": {"on_each_member's_sign": {"agree": 5, "disagree": 0}, "on_each_pair's_order": {"agree": 8, "disagree": 1, "too_close_to_tell": 1}}, "PBEsol against r²SCAN+rVV10": {"on_each_member's_sign": {"agree": 5, "disagree": 0}, "on_each_pair's_order": {"agree": 9, "disagree": 1}, "mean_difference": -2.38, "mean_absolute_difference_as_percent_of_the_mean_size": 20.2, "mean_absolute_difference_in_changes_between_members_as_percent_of_their_mean_size": 114.9}, "LDA against r²SCAN+rVV10": {"on_each_member's_sign": {"agree": 5, "disagree": 0}, "on_each_pair's_order": {"agree": 9, "disagree": 0, "too_close_to_tell": 1}, "mean_difference": -2.76, "mean_absolute_difference_as_percent_of_the_mean_size": 11.8, "mean_absolute_difference_in_changes_between_members_as_percent_of_their_mean_size": 44.4}}}, {"quantity": "the permittivity between fields of ±1 MV/cm normal to the layers", "methods_and_checks": ["DFT in VASP at 0 K, in small ordered cells, from structures that the learned potential PET-MAD proposed. Each functional has its own relaxations. Of the checks against measurements that bear on such cells, r²SCAN+rVV10 passed none and missed 1, as the members' records say. None was of a superlattice."], "members": [{"member": "GeO₂", "r²SCAN+rVV10": 93.8, "PBEsol": 137.0, "LDA": 102.0}, {"member": "HfO₂", "note": "Its own record lists a doubt.", "r²SCAN+rVV10": 30.3, "PBEsol": 28.7, "LDA": 33.2}, {"member": "SiO₂", "note": "Its own record lists a doubt.", "r²SCAN+rVV10": 113.0, "PBEsol": 174.0, "LDA": 146.0}, {"member": "SnO₂", "note": "The field switches it in r²SCAN+rVV10 and the LDA. Its own record lists a doubt.", "r²SCAN+rVV10": 268.0, "PBEsol": 44.9, "LDA": 251.0}, {"member": "ZrO₂", "note": "Its own record lists a doubt.", "r²SCAN+rVV10": 47.8, "PBEsol": 42.9, "LDA": 47.3}], "agreement": {"margin": 3.4, "all methods": {"on_each_member's_sign": {"agree": 5, "disagree": 0}, "on_each_pair's_order": {"agree": 7, "disagree": 2, "too_close_to_tell": 1}}, "PBEsol against r²SCAN+rVV10": {"on_each_member's_sign": {"agree": 5, "disagree": 0}, "on_each_pair's_order": {"agree": 7, "disagree": 2, "too_close_to_tell": 1}, "mean_difference": -25.1, "mean_absolute_difference_as_percent_of_the_mean_size": 60.4, "mean_absolute_difference_in_changes_between_members_as_percent_of_their_mean_size": 114.0}, "LDA against r²SCAN+rVV10": {"on_each_member's_sign": {"agree": 5, "disagree": 0}, "on_each_pair's_order": {"agree": 10, "disagree": 0}, "mean_difference": 5.32, "mean_absolute_difference_as_percent_of_the_mean_size": 11.1, "mean_absolute_difference_in_changes_between_members_as_percent_of_their_mean_size": 20.1}}}, {"quantity": "the gap, in eV", "methods_and_checks": ["DFT in VASP at 0 K, in small ordered cells, from structures that the learned potential PET-MAD proposed. Each functional has its own relaxations, but for the hybrids and any G₀W₀, which are on the r²SCAN+rVV10 structures. Of the checks against measurements that bear on such cells, HSE06 passed 1 and missed none, as the members' records say. None was of a superlattice."], "members": [{"member": "GeO₂", "r²SCAN+rVV10": 1.7, "PBEsol": 1.24, "LDA": 1.24, "HSE06": 2.93, "dielectric-dependent hybrid": 2.87}, {"member": "HfO₂", "note": "Its own record lists a doubt.", "r²SCAN+rVV10": 3.02, "PBEsol": 2.67, "LDA": 2.56, "HSE06": 4.24, "dielectric-dependent hybrid": 4.25}, {"member": "SiO₂", "note": "Its own record lists a doubt.", "r²SCAN+rVV10": 1.48, "PBEsol": 1.08, "LDA": 1.04, "HSE06": 2.7, "dielectric-dependent hybrid": 2.73, "G₀W₀": 3.18}, {"member": "SnO₂", "note": "Its own record lists a doubt.", "r²SCAN+rVV10": 2.36, "PBEsol": 1.93, "LDA": 1.87, "HSE06": 3.59, "dielectric-dependent hybrid": 3.62}, {"member": "ZrO₂", "note": "Its own record lists a doubt.", "r²SCAN+rVV10": 3.01, "PBEsol": 2.62, "LDA": 2.54, "HSE06": 4.21, "dielectric-dependent hybrid": 4.2}], "agreement": {"margin": 0.02, "all methods": {"on_each_member's_sign": {"agree": 5, "disagree": 0}, "on_each_pair's_order": {"agree": 9, "disagree": 0, "too_close_to_tell": 1}}, "PBEsol against r²SCAN+rVV10": {"on_each_member's_sign": {"agree": 5, "disagree": 0}, "on_each_pair's_order": {"agree": 9, "disagree": 0, "too_close_to_tell": 1}, "mean_difference": -0.406, "mean_absolute_difference_as_percent_of_the_mean_size": 17.5, "mean_absolute_difference_in_changes_between_members_as_percent_of_their_mean_size": 5.9}, "LDA against r²SCAN+rVV10": {"on_each_member's_sign": {"agree": 5, "disagree": 0}, "on_each_pair's_order": {"agree": 9, "disagree": 0, "too_close_to_tell": 1}, "mean_difference": -0.464, "mean_absolute_difference_as_percent_of_the_mean_size": 20.1, "mean_absolute_difference_in_changes_between_members_as_percent_of_their_mean_size": 2.5}, "HSE06 against r²SCAN+rVV10": {"on_each_member's_sign": {"agree": 5, "disagree": 0}, "on_each_pair's_order": {"agree": 9, "disagree": 0, "too_close_to_tell": 1}, "mean_difference": 1.22, "mean_absolute_difference_as_percent_of_the_mean_size": 52.7, "mean_absolute_difference_in_changes_between_members_as_percent_of_their_mean_size": 1.6}, "dielectric-dependent hybrid against r²SCAN+rVV10": {"on_each_member's_sign": {"agree": 5, "disagree": 0}, "on_each_pair's_order": {"agree": 9, "disagree": 0, "too_close_to_tell": 1}, "mean_difference": 1.22, "mean_absolute_difference_as_percent_of_the_mean_size": 52.7, "mean_absolute_difference_in_changes_between_members_as_percent_of_their_mean_size": 5.5}}}]}